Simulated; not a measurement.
{"property": "binding of a point defect to a dislocation", "host": "BN", "host_structure": "zinc-blende", "dislocation": "perfect screw dislocation", "burgers_vector": "1/2⟨110⟩, 2.55 Å long", "line": "⟨110⟩", "form": "another bonding, which relaxed from the start 'shuffle set, in the middle of a six-membered ring' (rings as seen along the line)", "defect": "interstitial Cu", "series": ["Interstitials at the perfect screw dislocation (glide set) in c-BN, by defect", "Interstitial Cu at the dislocations of c-BN, by dislocation"], "definition": "The defect's energy in the perfect crystal less that at its best place found at the core, each over the same cell without it, so that a positive value means attraction. The defect is defined by the atoms added and removed, and may take any shape. The main value has the Fermi level at the middle of each method's own gap, and on each side the charge that HSE06 makes stable there, among those found. The cores' own bands keep their filling.", "cell": "A periodic cell of 576 atoms, 10.2 Å long along the line, has two straight dislocations of opposite sign. Each lies 13 Å from the nearest other, and the cell was strained to cancel its mean stress, except along the line. They were begun undissociated, and the cell is too small for widely split partials. One dislocation takes the defect.", "method": "Plane-wave PAW DFT in our DFT code, at 0 K, with no vibrations or spin–orbit coupling. Every run has a cutoff of 330 eV (the middle of its fade, and below the program's default for many elements) and Gaussian smearing of 0.01 eV. r²SCAN relaxed the structures, at its own lattice. The values in HSE06 and a dielectric-dependent r²SCAN hybrid (22.4% exact exchange, which is 1/ε∞ in r²SCAN) are single points on those. Each supercell's energy follows our DFT code's search for lower electronic states, magnetic ones included. The reference is a perfect supercell of 576 atoms with the same length along the line. Forces are under 0.02 eV/Å, at the k-point (¼, ¼, ¼). Charged cells have Kumagai and Oba's correction, with r²SCAN's static permittivity (a mean of 6.9), and the two cells are aligned by the potential at the atoms farthest from the cores. A charge counts only where our own test finds its carriers bound to the defect, and not spread through the cell or along a core. A carrier that only a hybrid's own relaxation would trap is missed.", "search": "At the core the learned potential PET-MAD made 91 relaxations, from unlike hollows and other places and from random leaps. At each charge of the main search another learned potential relaxed 71 starts. In 96 more in all, the interstitial had changed places with a near atom. DFT relaxed 16 structures: the lowest of those, and at other charges its own lowest and some with a bond opened. The perfect crystal was searched likewise, with 35 in DFT.", "known_errors": "This kind of calculation missed its small check against measurements. In Si, r²SCAN binds neutral O 44% and neutral B 90% more strongly than measured, and neutral Au 53% more weakly, though measurements average over sites. A weaker check of sites, mostly against images of nitride alloys, passed with 9 of 10: in eight cases in GaN, AlN and diamond (four from one experiment) r²SCAN puts the solute on the observed side of the core, as its size alone would, and in GaN it picks the dislocation that gathers more Al, but not the one that gathers more Mg. Binding energies in other hosts, and the charge levels, are unchecked. In 15 repeats, a cell with 1.8 times the atoms changed r²SCAN's binding by 0.025 eV (3%) on average, and by up to 0.08 eV (20%) for a charged dopant in GaAs. In 5, a longer line changed it by 0.016 eV (1%) on average. In 29 random cases, two searches from different seeds, one twice as wide and neither with exchanges of atoms, gave main values within 0.05 eV in 25. For a vacancy and an interstitial in SiC they differed by 0.6 and 0.7 eV (19 and 66%). In 6 cases the energy at some charge differed by over 0.1 eV, so the other charges and the levels are less sure. On 67 bindings in 14 semiconductors, r²SCAN in VASP differed by 0.024 eV (2%) on average, and at most by 0.18 eV (43%), for Cu in InP. That leaves out five in which VASP ended in another spin state, and those in which it gave no value. In 58 tests of r²SCAN, PBEsol and RPBE on small cells, these settings gave forces within 0.5% of those at 600 eV with the default cores.", "charge": {"at_the_core": 1, "in_the_perfect_crystal": 1}, "binding_energy_eV": {"r²SCAN": 5.43, "HSE06": 5.47, "dielectric-dependent r²SCAN hybrid": 5.48}, "agreement": "All find attraction. They span 0.05 eV, or 1% of their mean size.", "by_charge": {"+3": {"r²SCAN at the core": "not calculated", "r²SCAN in the perfect crystal": "4 N + 1 B at 1.71–2.08 Å, 0.0 μB, and metastable, as freeing carriers to a band gains 1.05 eV"}, "+2": {"r²SCAN at the core": "not calculated", "r²SCAN in the perfect crystal": "4 N + 1 B at 1.72–2.00 Å, 1.0 μB, and metastable, as freeing carriers to a band gains 0.40 eV"}, "+1": {"r²SCAN at the core": "5 N + 5 B at 1.81–2.17 Å, 0.0 μB", "r²SCAN in the perfect crystal": "3 N + 3 B at 1.77–1.84 Å, 0.0 μB", "binding_eV": {"r²SCAN": 5.43, "HSE06": 5.47}}, "0": {"r²SCAN at the core": "5 N + 5 B at 1.84–2.20 Å, 1.0 μB", "r²SCAN in the perfect crystal": "4 N + 1 B at 1.82–1.97 Å, 1.0 μB", "binding_eV": {"r²SCAN": 6.84}}, "−1": {"r²SCAN at the core": "4 N + 3 B at 1.75–2.04 Å, 0.0 μB", "r²SCAN in the perfect crystal": "4 N + 1 B at 1.81–2.06 Å, 0.0 μB", "binding_eV": {"r²SCAN": 6.71, "HSE06": 6.89}}, "−2": {"r²SCAN at the core": "not calculated", "r²SCAN in the perfect crystal": "4 N + 1 B at 1.81–2.07 Å, 1.0 μB, and metastable, as freeing carriers to a band gains 0.27 eV"}, "−3": {"r²SCAN at the core": "changes the other dislocation's bonds, probably by passing carriers to it", "r²SCAN in the perfect crystal": "4 N + 1 B at 1.81–2.08 Å, 0.0 μB, and metastable, as freeing carriers to a band gains 0.15 eV"}}, "charge_levels": {"about": "Transitions between the charges that count, in eV above the perfect crystal's valence edge, so with no shallow, hydrogen-like ones. HSE06 has only the charges that r²SCAN makes stable, or nearly so, in or near its gap, at the core or in the crystal. The core's are given only within the window in which the clean core stays neutral, as judged by the clean array's bands and by opening or forming a bond to trap two carriers, with like trials of one.", "r²SCAN": {"crystal's_gap": 5.0, "in_the_perfect_crystal": {"+1/−1": 3.21}, "window": [1.66, 3.68], "at_the_core": {"+1/0": 2.56, "0/−1": 2.56}, "binding_eV_with_the_Fermi_level_at_the_window's_ends": [5.43, 6.71]}, "HSE06": {"crystal's_gap": 5.79, "in_the_perfect_crystal": {"+2/+1": 0.22, "+1/−1": 3.81, "−1/−3": 5.68}, "window": [1.71, 4.51], "at_the_core": {"+1/−1": 3.1}, "binding_eV_with_the_Fermi_level_at_the_window's_ends": [5.47, 6.89]}}, "by_place": {"about": "r²SCAN's binding at each unlike place that it relaxed, with the charge +1 there and in the perfect crystal.", "columns": ["x from the core's middle (Å)", "y", "the clean site's volume (% over the crystal's)", "nearest atoms", "binding (eV)"], "rows": [[0.6, 1.0, 5.8, "5 N + 5 B at 1.81–2.17 Å", 5.43], [-0.3, -1.8, 2.6, "4 N + 3 B at 1.74–2.00 Å", 5.02], [2.3, 1.6, 3.0, "3 N + 4 B at 1.76–2.10 Å", 4.77]]}, "structures_in_r²SCAN": {"about": "Of the main states. Atoms are given in Å from the guest, with z along the line, and at the core y normal to {111}. The crystal's nearest neighbours are 1.56 Å apart. An interstitial's clean site is the six nearest atoms of the clean cell. A Löwdin charge depends on its basis, and suits only a comparison of the two places.", "clean_core": {"period_ang": 2.55, "in_5.11_ang_of_line": {"rings_of_3_4_5_or_7_atoms": {}, "atoms_without_their_four_usual_neighbours": {"B bonded to 3 N": 2, "N bonded to 3 B": 2}}, "shortest_and_longest_bonds_ang": {"B–N": [1.35, 1.72]}, "least_and_greatest_bond_angle_deg": [99, 122]}, "at_the_core": {"ang_from_the_core's_middle": 1.2, "clean_site's_Voronoi_volume_percent_over_the_crystal's": 5.8, "electron's_potential_energy_at_the_clean_site_over_the_far_atoms'_eV": 0.05, "nearest_atoms": "5 N + 5 B at 1.81–2.17 Å", "host_atoms_that_moved_over_0.3_bonds": 0, "Lowdin_charge_e": 1.22, "moment_added_to_the_cell_muB": 0.0, "charge_correction_eV": 0.15, "atoms": ["Cu 0.00 0.00 0.00", "N 1.37 0.63 -0.99", "B 0.20 1.49 1.12", "N -0.13 -1.43 1.33", "N -1.25 0.90 1.23", "B -1.26 -0.70 -1.35", "N -0.10 -1.46 -1.38", "B -1.28 -0.67 1.44", "B 1.37 -0.91 -1.21", "N -1.14 0.81 -1.54", "B 1.26 -0.86 1.54", "N 1.16 0.77 1.91", "B 0.49 1.28 -1.93", "B -1.95 1.40 -0.12", "N 2.05 -1.39 0.15"]}, "in_the_perfect_crystal": {"nearest_atoms": "3 N + 3 B at 1.77–1.84 Å", "host_atoms_that_moved_over_0.3_bonds": 0, "Lowdin_charge_e": 1.23, "moment_added_to_the_cell_muB": 0.0, "charge_correction_eV": 0.16, "atoms": ["Cu 0.00 0.00 0.00", "N 1.25 1.06 0.66", "N -0.28 -1.54 0.83", "N -1.40 0.77 -0.76", "B 0.70 1.55 -0.67", "B 1.20 -1.18 0.73", "B -1.39 -0.74 -0.94", "N -1.09 0.77 1.87", "B 1.11 -0.79 -1.92", "N -0.41 -1.31 -1.97", "N 1.16 0.82 -1.94", "B -1.09 -0.85 1.97", "B 0.41 1.39 1.92", "N 1.87 -1.37 -0.63", "B -1.93 1.31 0.60"]}}, "run_times": ["r²SCAN relaxation of the host alone in the dipole's cell, with a search for lower electronic states, in our DFT code (576 atoms): 15 s on one H100.", "a search of a defect's sites and shapes, with the learned potential PET-MAD, 2 runs (576 atoms): 993 to 1,214 s each on 16 vCPUs (AMD EPYC 9755).", "r²SCAN relaxation of the defect in the dipole's cell, with a search for lower electronic states, in our DFT code, 16 runs (577 atoms): 20 to 32 s each on one H100.", "relaxations with a learned potential, and not DFT, 18 runs (577 atoms): 15 to 46 s each on one shared H100.", "r²SCAN relaxation of the host after the guest has left, in the dipole's cell, with a search for lower electronic states, in our DFT code, 4 runs (576 atoms): 17 to 23 s each on one H100.", "HSE06 single point of the defect in the dipole's cell, with a search for lower electronic states, in our DFT code, 3 runs (577 atoms): 26 to 34 s each on one H100.", "HSE06 single point of the host alone in the dipole's cell, with a search for lower electronic states, in our DFT code (576 atoms): 22 s on one H100.", "r²SCAN relaxation of carriers that the clean core traps, in the dipole's cell, with a search for lower electronic states, in our DFT code, 8 runs (576 atoms): 23 to 86 s each on one H100.", "HSE06 single point of carriers that the clean core traps, in the dipole's cell, with a search for lower electronic states, in our DFT code (576 atoms): 24 s on one H100.", "dielectric-dependent r²SCAN hybrid single point of the defect in the dipole's cell, with a search for lower electronic states, in our DFT code (577 atoms): 35 s on one H100.", "dielectric-dependent r²SCAN hybrid single point of the host alone in the dipole's cell, with a search for lower electronic states, in our DFT code (576 atoms): 36 s on one H100.", "r²SCAN relaxation of the host alone in the perfect supercell, with a search for lower electronic states, in our DFT code (576 atoms): 13 s on one H100.", "r²SCAN relaxation of the defect in the perfect supercell, with a search for lower electronic states, in our DFT code, 35 runs (577 atoms): 18 to 50 s each on one H100.", "HSE06 single point of the defect in the perfect supercell, with a search for lower electronic states, in our DFT code, 4 runs (577 atoms): 26 to 35 s each on one H100.", "HSE06 single point of the host alone in the perfect supercell, with a search for lower electronic states, in our DFT code (576 atoms): 31 s on one H100.", "dielectric-dependent r²SCAN hybrid single point of the defect in the perfect supercell, with a search for lower electronic states, in our DFT code (577 atoms): 36 s on one H100.", "dielectric-dependent r²SCAN hybrid single point of the host alone in the perfect supercell, with a search for lower electronic states, in our DFT code (576 atoms): 41 s on one H100."]}